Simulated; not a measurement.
{"formula": "Ba2MgAu4Ge3", "space_group": "P-4m2", "property": "Mössbauer parameters", "of": {"nucleus": "197Au"}, "method": {"name": "r²SCAN", "program": "dft", "known_error": "Those of linear gold(I) were 11 to 38% too small, and those of square-planar gold(III) up to 1.9 mm/s off, most of all where the measured one is near zero."}, "notes": ["Spin–orbit coupling is left out, which can move the gradients at and beside Au. In our tests it moved some heavy elements' by next to nothing, and Bi's in Bi₂Se₃ by over half.", "The line was fitted to shifts from −1.47 to +2.45 mm/s, so one outside that range may be further off."], "caution": "Some of these results are doubtful; see the notes after them.", "structure": {"cell": {"a": 4.609, "c": 10.861}, "sites": [["Ba", "2g", 0, 0.5, 0.2584], ["Mg", "1a", 0, 0, 0], ["Au", "1c", 0.5, 0.5, 0.5], ["Au", "1d", 0, 0, 0.5], ["Au", "2g", 0, 0.5, 0.8702], ["Ge", "1b", 0.5, 0.5, 0], ["Ge", "2g", 0, 0.5, 0.6255]], "relaxed_in": "r²SCAN", "starting_structure": "a calculated one from the Alexandria database"}, "values": {"sites": {"Au1": {"isomer_shift_mm_per_s": null, "quadrupole_splitting_mm_per_s": -0.01, "Vzz_1e21_V_per_m2": -0.049, "asymmetry": 0, "Vzz_axis": "along c"}, "Au2": {"isomer_shift_mm_per_s": null, "quadrupole_splitting_mm_per_s": -0.05, "Vzz_1e21_V_per_m2": -0.47, "asymmetry": 0, "Vzz_axis": "along c"}, "Au3": {"isomer_shift_mm_per_s": null, "quadrupole_splitting_mm_per_s": 2.75, "Vzz_1e21_V_per_m2": 25.8, "asymmetry": 0.21, "Vzz_axis": "at right angles to c"}}}, "ground_state": {"method": "r²SCAN", "program": "dft", "energy_above_hull_meV_per_atom": 41, "magnetic_order": "none"}, "notes_on_the_results": {"notes": ["The parameters are for atoms at rest. Velocities are for the γ ray of 77.3 keV. The splitting has the sign of eQVzz, for the ground level's tabulated quadrupole moment Q of +547 mb (Stone, IAEA, INDC(NDS)-0833, 2021). A site's number counts its element's sites in the structure's order.", "At Au1 the isomer shift comes out as +2.66 mm/s.", "At Au2 the isomer shift comes out as +2.56 mm/s.", "At Au2, a coarser mesh of k-points changes the quadrupole splitting by 0.01 mm/s.", "At Au3 the isomer shift comes out as +4.72 mm/s.", "By Löwdin's projections in the DFT code, Au1's d orbitals hold 9.61 electrons, and dxy + dx²−y² − (dxz + dyz)/2 − dz² is +0.02, with z along the axis of Vzz; Au2's d orbitals hold 9.61 electrons, and dxy + dx²−y² − (dxz + dyz)/2 − dz² is +0.01, with z along the axis of Vzz; Au3's d orbitals hold 9.65 electrons, and dxy + dx²−y² − (dxz + dyz)/2 − dz² is −0.03, with z along the axis of Vzz. These counts move charge from anions to cations, so they compare only between sites with like neighbours, and to about 0.03 electron. A positive imbalance makes Vzz more positive, but uneven p orbitals, which aren't counted, often outweigh it.", "The isomer shift is against a source in Pt, from the density at the nucleus by a straight line that is fitted to the measured shifts of 12 sites. It misses those by nearly a fifth of their range, so the shift isn't given as a value."]}, "run_times": {"this_property": ["r²SCAN single point with electric field gradients (10 atoms, 1,690 k-points): 72 s on 4 vCPUs (Intel Xeon).", "r²SCAN single point with electric field gradients on a coarser k-mesh as a check (10 atoms, 784 k-points): 40 s on 4 vCPUs (Intel Xeon).", "r²SCAN single point (10 atoms, 384 k-points): 56 s on 4 vCPUs (AMD EPYC).", "Together these used 11 vCPU-minutes."]}}